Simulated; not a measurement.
{"film": "fluorosilicate glass (SiOF) with 7% F", "guest": "Bi", "method": "Plane-wave PAW DFT in our DFT code, at Γ, in fixed periodic cells with one added atom of the guest. Many starts were proposed by a learned potential, and r²SCAN found every structure here, with a cutoff of 330 eV, coarse grids and a held total spin. Energies are single points at those structures, with a free spin and the program's search for lower electronic states, in r²SCAN, r²SCAN+rVV10 and PBEsol at 570 eV, and in HSE06 and DD-PBE0 at 510 eV. (The cutoffs are smooth, and the program's warnings quote their upper ends, 10% higher.) Another method may prefer another site, spin or path than r²SCAN's. DD-PBE0 is PBE0 with 1/ε∞ of exact exchange, here 0.48. A full shell with a wide gap was tested for a magnetic state only in r²SCAN. There is no spin–orbit coupling, and no thermal or zero-point term. A cell's highest filled and lowest empty Kohn–Sham levels are given where they lie at the guest, shifted for its images, which can put them outside the gap.", "cells": "The film is modelled by 5 periodic cells, with no surface, which were chosen from 12 for a low energy and a wide gap. Each was built from chosen groups, with no dangling bond, by Wooten, Winer and Weaire's bond switching on our own rough springs, at a chosen 2.1 g/cm³, so its chemistry is assumed, and a deposited film has more defects. The learned potential PET-MAD-S 1.6 then relaxed each, with or without a brief anneal, and kept whichever of 50 or more local disturbances lowered it, and r²SCAN+rVV10 relaxed it to zero stress. This record uses 3 of them.", "check_against_measurements": "We found no measured energy of solution or charge level to check these against. Ten ions' bonds in silica, two silicate glasses and As₂Se₃ were a mean of 3.7% from those in X-ray absorption, and mostly too long, which missed our mark of 3%. The measured ions have compensating charges nearby, which these lack, and six are in a glass of another composition.", "known_errors": "Cells scatter by a median 0.14 eV, and in 10 trials another seed's first search moved the stablest energy by a mean of 0.15 eV (each about 6% of a typical one), and at worst by 0.65 eV. In cells four times as large, 9 energies at charge +1 moved by a mean of 0.02 eV (about 1%), 16 at +2 by 0.10 eV (2%), and 10 at higher charges by 0.25 eV (5%), and at worst by 0.53 eV. About a tenth of charged sites have a potential that is centred away from the guest, and can be further off. VASP's r²SCAN, at the same structures, differed from 21 energies of solution by a mean of 0.04 eV (1.5%). A search twice as hard found a site over 0.1 eV lower for 16 of 81 charges, and ended that much higher for 3. Real films have rarer and deeper sites, and other defects, than a few small cells do, and their density may differ.", "film_alone": {"atoms_in_a_cell": {"Si": 36, "F": 8, "O": 68}, "density_g_per_cm3": 2.2, "r²SCAN_permittivity_at_Γ_as_a_median_of_three_cells": {"static": 3.58, "optical": 2.07}, "gap_at_Γ_eV": {"r²SCAN": 6.57, "r²SCAN+rVV10": 6.45, "PBEsol": 5.86, "HSE06": 7.68, "DD-PBE0": 10.86}}, "definitions": "An energy of solution is that of moving one atom from its own crystal (rhombohedral Bi, relaxed in each semilocal method on a dense mesh), or from the vacuum, to the lowest site found in a cell. Any electrons go to or from the middle of that method's gap. A real contact sets another Fermi level, and each eV higher adds the charge × 1 eV, so a negative energy needn't mean that the metal dissolves. A charge is the whole cell's, and needn't be the guest's oxidation state. Its images are corrected by Kumagai and Oba's scheme. Charges from −1 to +3 were tried. A learned potential relaxed over 100 starts in a cell, in its voids and its bonds, and at each charge r²SCAN relaxed the lowest few and some others. The guest replaces no atom, so a slow reaction with the film could end lower. A charge has values only if r²SCAN leaves no loose electron, hole or spin in the film in at least half of the cells, though the film's own bonds may take up or give a pair of electrons. A level under 0 or over the gap lies in a band. Two of the film's atoms count as bonded up to 0.33 Å over their covalent radii's sum, unless both are Si, Ge, B or P and they share two or more N, O or C neighbours. A bond is listed as broken or made only if their distance also changes by over 0.5 Å, and a metal's contacts with metals, Si or Ge aren't listed.", "stablest_charge_at_mid-gap": {"r²SCAN": "0", "r²SCAN+rVV10": "0", "PBEsol": "+1", "HSE06": "+1", "DD-PBE0": "+1"}, "its_mean_energy_of_solution_eV": {"from_its_crystal": {"r²SCAN": 2.44, "r²SCAN+rVV10": 2.29, "PBEsol": 3.01}, "from_the_free_atom": {"r²SCAN": 0.16, "r²SCAN+rVV10": -0.25, "PBEsol": 0.11, "HSE06": 0.28, "DD-PBE0": -0.01}}, "references'_moments_μB": {"the_free_atom": 3.0}, "mean_charge_levels_over_the_valence_edge_eV": {"r²SCAN": {"+3/+2": -0.08, "+2/+1": 1.61, "+1/0": 3.11, "0/−1": 5.81}, "r²SCAN+rVV10": {"+3/+2": -0.07, "+2/+1": 1.62, "+1/0": 3.09, "0/−1": 5.78}, "PBEsol": {"+3/+2": -0.05, "+2/+1": 1.66, "+1/0": 3.0, "0/−1": 4.98}, "HSE06": {"+3/+2": 0.78, "+2/+1": 2.44, "+1/0": 4.03, "0/−1": 6.66}, "DD-PBE0": {"+3/+2": 2.56, "+2/+1": 4.13, "+1/0": 5.9, "0/−1": 8.92}}, "methods_agree_on": {"the_stablest_charge": false, "the_sign_from_its_crystal": true, "the_sign_from_the_free_atom": false}, "by_charge": {"−1": {"mean_from_its_crystal_eV": {"r²SCAN": 4.96, "r²SCAN+rVV10": 4.85, "PBEsol": 5.13}, "mean_from_the_free_atom_eV": {"r²SCAN": 2.68, "r²SCAN+rVV10": 2.31, "PBEsol": 2.23, "HSE06": 3.28, "DD-PBE0": 3.94}, "r²SCAN_lowest_sites": {"cell 1": {"from_its_crystal_eV": 4.86, "charge_correction_in_that_eV": 0.39, "film's_bonds_changed": "none", "neighbours_Å": "Si 2.68", "guest's_Bader_charge_e": 0.01, "cell's_moment_μB": 2.0, "guest's_Hirshfeld_moment_μB": 1.64, "highest_filled_level": {"over_the_film's_valence_edge_eV": 4.66, "share_on_the_guest": 0.73}, "lowest_empty_level": {"over_the_film's_valence_edge_eV": 6.37, "share_on_the_guest": 0.68}, "atoms_within_3.6_Å_of_the_guest_xyz": "Si 0.45 2.53 -0.75; F 2.11 2.04 -0.94; O -1.19 3.09 -0.56; O -2.49 -1.52 1.88; F 0.46 -1.30 -3.19; O 3.24 -0.43 -1.48"}, "cell 2": {"from_its_crystal_eV": 5.18, "charge_correction_in_that_eV": 0.41, "film's_bonds_changed": "none", "neighbours_Å": "Si 2.73", "guest's_Bader_charge_e": -0.05, "cell's_moment_μB": 2.0, "guest's_Hirshfeld_moment_μB": 1.61, "highest_filled_level": {"over_the_film's_valence_edge_eV": 4.8, "share_on_the_guest": 0.69}, "lowest_empty_level": {"over_the_film's_valence_edge_eV": 6.29, "share_on_the_guest": 0.68}, "atoms_within_3.6_Å_of_the_guest_xyz": "Si -1.00 -1.31 -2.18; O -0.90 0.32 -2.81; O -1.13 -2.81 -1.27; F 1.56 2.40 -1.65; O -0.54 -1.56 3.17"}, "cell 3": {"from_its_crystal_eV": 4.84, "charge_correction_in_that_eV": 0.46, "film's_bonds_changed": {"broken": {"Si–O": 1}}, "neighbours_Å": "O 2.21, Si 2.58", "guest's_Bader_charge_e": 0.22, "cell's_moment_μB": 0, "highest_filled_level": {"over_the_film's_valence_edge_eV": 5.85, "share_on_the_guest": 0.68}, "atoms_within_3.6_Å_of_the_guest_xyz": "O -1.86 0.76 0.91; Si -0.54 -1.98 1.58; O 3.22 -1.24 -0.07; Si -3.37 0.44 0.63; O -0.97 -1.47 3.07; O 2.43 -0.47 -2.53; F 0.64 -3.06 1.77"}}}, "0": {"mean_from_its_crystal_eV": {"r²SCAN": 2.44, "r²SCAN+rVV10": 2.29, "PBEsol": 3.08}, "mean_from_the_free_atom_eV": {"r²SCAN": 0.16, "r²SCAN+rVV10": -0.25, "PBEsol": 0.18, "HSE06": 0.47, "DD-PBE0": 0.46}, "r²SCAN_lowest_sites": {"cell 1": {"from_its_crystal_eV": 2.42, "film's_bonds_changed": "none", "neighbours_Å": "none (the nearest is F at 3.11)", "guest's_Bader_charge_e": 0.15, "cell's_moment_μB": 3.0, "guest's_Hirshfeld_moment_μB": 2.44, "highest_filled_level": {"over_the_film's_valence_edge_eV": 3.64, "share_on_the_guest": 0.73}, "lowest_empty_level": {"over_the_film's_valence_edge_eV": 5.81, "share_on_the_guest": 0.7}, "atoms_within_3.6_Å_of_the_guest_xyz": "F -0.75 2.59 -1.56; O -3.11 -0.05 1.36; O 2.65 1.15 -1.85; O -1.71 -2.23 1.98; O -1.23 -3.05 -1.02"}, "cell 2": {"from_its_crystal_eV": 2.5, "film's_bonds_changed": "none", "neighbours_Å": "none (the nearest is F at 3.20)", "guest's_Bader_charge_e": 0.15, "cell's_moment_μB": 3.0, "guest's_Hirshfeld_moment_μB": 2.44, "highest_filled_level": {"over_the_film's_valence_edge_eV": 3.67, "share_on_the_guest": 0.73}, "lowest_empty_level": {"over_the_film's_valence_edge_eV": 5.85, "share_on_the_guest": 0.67}, "atoms_within_3.6_Å_of_the_guest_xyz": "F 1.55 -2.28 1.62; O -1.00 -2.48 -2.03; O -0.29 3.28 0.70; O -2.30 -0.26 -2.55; O -2.08 1.95 2.13; O 3.23 1.52 0.36"}, "cell 3": {"from_its_crystal_eV": 2.4, "film's_bonds_changed": "none", "neighbours_Å": "none (the nearest is O at 3.31)", "guest's_Bader_charge_e": 0.13, "cell's_moment_μB": 3.0, "guest's_Hirshfeld_moment_μB": 2.5, "highest_filled_level": {"over_the_film's_valence_edge_eV": 3.53, "share_on_the_guest": 0.77}, "lowest_empty_level": {"over_the_film's_valence_edge_eV": 5.7, "share_on_the_guest": 0.7}, "atoms_within_3.6_Å_of_the_guest_xyz": "O -2.32 -1.65 1.69; O 1.96 2.50 1.02; O 2.00 -2.16 -1.78; F -0.13 -3.02 1.71; O 0.06 -1.31 -3.31; F -1.64 2.43 -2.05"}}}, "+1": {"mean_from_its_crystal_eV": {"r²SCAN": 2.62, "r²SCAN+rVV10": 2.42, "PBEsol": 3.01}, "mean_from_the_free_atom_eV": {"r²SCAN": 0.34, "r²SCAN+rVV10": -0.12, "PBEsol": 0.11, "HSE06": 0.28, "DD-PBE0": -0.01}, "r²SCAN_lowest_sites": {"cell 1": {"from_its_crystal_eV": 2.64, "charge_correction_in_that_eV": 0.43, "film's_bonds_changed": "none", "neighbours_Å": "O 2.42", "guest's_Bader_charge_e": 0.89, "cell's_moment_μB": 2.0, "guest's_Hirshfeld_moment_μB": 1.66, "highest_filled_level": {"over_the_film's_valence_edge_eV": 1.43, "share_on_the_guest": 0.75}, "lowest_empty_level": {"over_the_film's_valence_edge_eV": 3.18, "share_on_the_guest": 0.64}, "atoms_within_3.6_Å_of_the_guest_xyz": "O -1.04 -2.17 -0.16; F -0.03 1.00 -2.93; O -2.52 -0.82 -1.83; F -0.48 3.27 -0.54; O 2.63 1.86 -0.96; O -1.48 -1.40 2.77; Si -2.22 -2.33 -1.35; Si -0.25 -3.52 0.48; O 0.15 -1.55 -3.20; O 3.58 -0.24 0.28"}, "cell 2": {"from_its_crystal_eV": 2.59, "charge_correction_in_that_eV": 0.44, "film's_bonds_changed": "none", "neighbours_Å": "O 2.46", "guest's_Bader_charge_e": 0.9, "cell's_moment_μB": 2.0, "guest's_Hirshfeld_moment_μB": 1.64, "highest_filled_level": {"over_the_film's_valence_edge_eV": 1.57, "share_on_the_guest": 0.73}, "lowest_empty_level": {"over_the_film's_valence_edge_eV": 3.65, "share_on_the_guest": 0.6}, "atoms_within_3.6_Å_of_the_guest_xyz": "O -1.52 1.82 0.62; F 1.88 -1.89 -0.07; F 0.13 -2.07 1.99; O 0.21 3.24 -0.75; Si -1.35 3.17 -0.31; O -2.78 0.08 2.06; O 2.66 1.77 1.36; O -1.43 -3.03 -0.93; O -3.54 -0.24 -0.42"}, "cell 3": {"from_its_crystal_eV": 2.63, "charge_correction_in_that_eV": 0.44, "film's_bonds_changed": "none", "neighbours_Å": "O 2.58, O 2.59", "guest's_Bader_charge_e": 0.88, "cell's_moment_μB": 2.0, "guest's_Hirshfeld_moment_μB": 1.65, "highest_filled_level": {"over_the_film's_valence_edge_eV": 1.45, "share_on_the_guest": 0.72}, "lowest_empty_level": {"over_the_film's_valence_edge_eV": 3.46, "share_on_the_guest": 0.73}, "atoms_within_3.6_Å_of_the_guest_xyz": "O -1.48 -0.46 2.07; O 0.80 0.07 -2.46; O 2.66 -0.93 -1.08; F 0.66 -1.72 2.57; F -0.20 -2.78 -1.56; O -1.33 1.59 -2.82; O -3.48 -0.22 0.37; O -2.76 2.08 -0.71; Si 2.22 -0.77 -2.63; Si -0.85 -1.67 3.01"}}}, "+2": {"mean_from_its_crystal_eV": {"r²SCAN": 4.3, "r²SCAN+rVV10": 4.03, "PBEsol": 4.28}, "mean_from_the_free_atom_eV": {"r²SCAN": 2.02, "r²SCAN+rVV10": 1.48, "PBEsol": 1.38, "HSE06": 1.68, "DD-PBE0": 1.28}, "r²SCAN_lowest_sites": {"cell 1": {"from_its_crystal_eV": 4.36, "charge_correction_in_that_eV": 1.72, "film's_bonds_changed": "none", "neighbours_Å": "O 2.45, O 2.48, O 2.56, O 2.61", "guest's_Bader_charge_e": 1.52, "cell's_moment_μB": 1.0, "guest's_Hirshfeld_moment_μB": 0.81, "highest_filled_level": {"over_the_film's_valence_edge_eV": -0.5, "share_on_the_guest": 0.72}, "lowest_empty_level": {"over_the_film's_valence_edge_eV": 1.36, "share_on_the_guest": 0.72}, "atoms_within_3.6_Å_of_the_guest_xyz": "O -2.42 0.30 0.24; O -0.10 -1.90 -1.59; O 2.07 1.37 0.60; O 0.15 1.46 2.16; O 1.96 -0.59 -2.32; Si 1.51 2.34 1.84; Si 0.73 -1.40 -2.96; O -2.34 0.32 -2.40; Si -2.96 -0.13 1.78; O -2.41 -1.62 1.94; Si -3.24 0.81 -1.15; O -2.16 -2.84 -0.34"}, "cell 2": {"from_its_crystal_eV": 4.18, "charge_correction_in_that_eV": 1.64, "film's_bonds_changed": "none", "neighbours_Å": "O 2.38, O 2.46, O 2.56, O 2.68", "guest's_Bader_charge_e": 1.55, "cell's_moment_μB": 1.0, "guest's_Hirshfeld_moment_μB": 0.81, "highest_filled_level": {"over_the_film's_valence_edge_eV": -0.1, "share_on_the_guest": 0.71}, "lowest_empty_level": {"over_the_film's_valence_edge_eV": 1.78, "share_on_the_guest": 0.7}, "atoms_within_3.6_Å_of_the_guest_xyz": "O -2.35 -0.39 -0.07; O 1.95 -0.11 1.49; O -1.02 -1.98 1.25; O -1.55 0.95 -1.97; O 2.76 0.71 -0.80; F 1.86 -2.23 -0.93; F 0.10 -0.19 3.15; Si -2.61 -1.67 0.93; Si -2.98 0.48 -1.33; Si 3.34 0.20 0.63; Si 1.68 -0.01 3.14; O 2.05 -0.54 -2.90"}, "cell 3": {"from_its_crystal_eV": 4.35, "charge_correction_in_that_eV": 1.65, "film's_bonds_changed": "none", "neighbours_Å": "O 2.44, O 2.51, O 2.65, O 2.68, O 2.72", "guest's_Bader_charge_e": 1.52, "cell's_moment_μB": 1.0, "guest's_Hirshfeld_moment_μB": 0.82, "highest_filled_level": {"over_the_film's_valence_edge_eV": -0.48, "share_on_the_guest": 0.72}, "lowest_empty_level": {"over_the_film's_valence_edge_eV": 1.37, "share_on_the_guest": 0.72}, "atoms_within_3.6_Å_of_the_guest_xyz": "O 1.76 1.66 -0.28; O 1.96 -0.45 -1.51; O -0.67 1.46 2.10; O -2.09 -0.59 1.56; O -1.92 -1.86 -0.55; Si 2.81 0.96 -1.38; Si -1.69 0.37 2.84; O 1.51 -0.59 2.91; Si -2.53 -2.07 0.97; F -0.77 -2.01 -2.76; O 0.19 3.44 0.68"}}}, "+3": {"mean_from_its_crystal_eV": {"r²SCAN": 7.67, "r²SCAN+rVV10": 7.32, "PBEsol": 7.27}, "mean_from_the_free_atom_eV": {"r²SCAN": 5.39, "r²SCAN+rVV10": 4.78, "PBEsol": 4.36, "HSE06": 4.75, "DD-PBE0": 4.15}, "r²SCAN_lowest_sites": {"cell 1": {"from_its_crystal_eV": 7.58, "charge_correction_in_that_eV": 3.76, "film's_bonds_changed": "none", "neighbours_Å": "O 2.31, O 2.31, O 2.32, O 2.43, F 2.46", "guest's_Bader_charge_e": 2.19, "cell's_moment_μB": 0, "lowest_empty_level": {"over_the_film's_valence_edge_eV": 0.54, "share_on_the_guest": 0.56}, "atoms_within_3.6_Å_of_the_guest_xyz": "O -1.83 1.40 -0.06; O 0.82 -2.16 0.02; O -1.13 -1.50 1.36; O -1.73 -0.49 -1.63; F 0.90 0.37 2.26; Si -2.45 1.05 -1.58; Si -0.33 -2.96 0.96; O 2.73 -0.99 -1.22; F 1.45 1.77 -2.24; Si 2.53 -2.19 -0.16"}, "cell 2": {"from_its_crystal_eV": 7.73, "charge_correction_in_that_eV": 4.01, "film's_bonds_changed": "none", "neighbours_Å": "O 2.32, O 2.34, O 2.37, O 2.42, O 2.54", "guest's_Bader_charge_e": 2.15, "cell's_moment_μB": 0, "lowest_empty_level": {"over_the_film's_valence_edge_eV": 0.41, "share_on_the_guest": 0.59}, "atoms_within_3.6_Å_of_the_guest_xyz": "O -1.78 1.07 -1.05; O -2.05 -0.03 1.12; O 0.13 0.45 -2.32; O 0.16 -2.34 0.60; O 1.19 -1.61 -1.56; F -1.71 -1.64 -1.25; O 0.05 2.14 2.00; Si -2.98 0.98 0.09; Si -1.20 1.45 -2.59; Si 1.07 -3.00 -0.67; Si 0.85 -0.89 -3.01; O -0.47 3.32 -0.16; Si -2.05 -0.56 2.75"}, "cell 3": {"from_its_crystal_eV": 7.68, "charge_correction_in_that_eV": 3.7, "film's_bonds_changed": "none", "neighbours_Å": "O 2.35, O 2.37, O 2.39, O 2.49, O 2.50, O 2.62, O 2.71", "guest's_Bader_charge_e": 2.1, "cell's_moment_μB": 0, "lowest_empty_level": {"over_the_film's_valence_edge_eV": 0.85, "share_on_the_guest": 0.53}, "atoms_within_3.6_Å_of_the_guest_xyz": "O -2.07 -1.13 -0.13; O 0.41 0.69 2.23; O -0.71 2.19 0.66; O 1.03 -1.59 1.61; O -0.98 1.54 -1.71; O 1.98 -0.56 -1.63; O -0.97 -0.85 -2.38; Si -1.87 -1.96 -1.59; Si -0.04 2.31 2.21; O 2.10 1.99 -1.41; Si -1.16 2.91 -0.80; Si 1.06 -0.65 2.99; Si -0.76 0.62 -3.10; Si 2.13 0.82 -2.53; O -0.94 -3.22 -1.26"}}}}, "run_times": ["the guest's starting places, by geometry alone, 3 runs: 15 s each on 4 vCPUs (Intel Xeon).", "relaxations with a learned potential, and not DFT, 30 runs (113 atoms): 5 to 27 s each on one shared H100.", "relaxations at each charge, in r²SCAN at the searches' cutoff, in our DFT code, 3 runs (113 atoms): 4,058 to 4,767 s each on 8 vCPUs (AMD EPYC).", "single points in r²SCAN, then r²SCAN+rVV10, then PBEsol, with the search for lower states, in our DFT code, 18 runs (112 to 113 atoms): 63 to 1,613 s each on 8 vCPUs (AMD EPYC, Intel Xeon).", "single points in HSE06, then DD-PBE0, with the search for lower states, in our DFT code, 3 runs (112 atoms): 13 to 17 s each on one H200.", "single points in HSE06, then DD-PBE0, with the search for lower states, in our DFT code, 15 runs (113 atoms): 15 to 48 s each on one H100.", "relaxations of the film with the guest taken out, in r²SCAN at the searches' cutoff, in our DFT code, 3 runs (112 atoms): 276 to 932 s each on 4 vCPUs (AMD EPYC, Intel Xeon).", "single points in r²SCAN, with the search for lower states, in our DFT code (112 atoms): 173 s on 8 vCPUs (Intel Xeon).", "the free atom in r²SCAN, in our DFT code (1 atoms): 50 s on 8 vCPUs (AMD EPYC).", "the free atom in r²SCAN+rVV10, in our DFT code (1 atoms): 84 s on 8 vCPUs (AMD EPYC).", "the free atom in PBEsol, in our DFT code (1 atoms): 26 s on 8 vCPUs (AMD EPYC).", "the free atom in HSE06, in our DFT code (1 atoms): 40 s on 8 vCPUs (AMD EPYC).", "the free atom in DD-PBE0, in our DFT code (1 atoms): 25 s on 8 vCPUs (AMD EPYC).", "the guest's own crystal, relaxed in r²SCAN, in our DFT code (2 atoms): 26 s on 8 vCPUs (AMD EPYC).", "the guest's own crystal, relaxed in r²SCAN+rVV10, in our DFT code (2 atoms): 35 s on 8 vCPUs (AMD EPYC).", "the guest's own crystal, relaxed in PBEsol, in our DFT code (2 atoms): 16 s on 8 vCPUs (AMD EPYC)."]}